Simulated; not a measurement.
{"formula": "CaMnCl4", "space_group": "P2/m", "property": "refractive index and optical absorption", "method": {"name": "r²SCAN+U+rVV10 by independent particles, moved to HSE06's gap, without excitons, local fields, phonons or spin–orbit coupling", "program": "dft", "known_error": "We have no test on magnets, and in our tests on 54 other crystals with direct gaps over 1.2 eV, it missed the refractive index measured below the gap by 3% on average."}, "notes": ["In a magnet one shift for all transitions is crude, and those within an ion's own shell, which colour many such crystals, are missing. Local fields would lower the index and the absorption most for light polarised perpendicular to its layers. In our tests on four layered semiconductors, that index less the one within the layers was 0.2 to 0.6 too high, so a large birefringence may be half the real one, and a small one many times too small or of the wrong sign.", "The onsets share the error of HSE06's gap. We have no test on such salts of divalent manganese, and in our tests on ten ionic halides without moments, to which it gave 4 to 6 eV, HSE06 was 1.1 to 2.6 eV narrower than the measured band gap.", "The remaining notes are on the crystal's structure and ground state.", "In our tests on five chlorides and bromides, the gap in r²SCAN with a U was up to 1.5 eV too narrow.", "r²SCAN+U+rVV10 can choose the wrong magnetic order, or give one to a crystal that really has none."], "caution": "The crystal's structure or ground state is in some doubt; see the notes after the results.", "structure": {"cell": {"a": 5.808, "b": 3.864, "c": 6.716, "beta": 90.28}, "sites": [["Ca", "1a", 0, 0, 0], ["Mn", "1f", 0, 0.5, 0.5], ["Cl", "2m", 0.2374, 0, 0.3507], ["Cl", "2n", 0.2468, 0.5, 0.8156]], "relaxed_in": "r²SCAN+U+rVV10 (U = 1.7 eV on Mn)", "starting_structure": "a calculated one from the Alexandria database"}, "values": {"refractive_index_at_long_wavelengths": 1.74, "electronic_permittivity": 3.03, "refractive_index_at_589_nm": 1.77, "refractive_index_at_589_nm_by_polarisation": {"along a": 1.74, "along c": 1.78, "along b": 1.78}, "birefringence_at_long_wavelengths": 0.045, "birefringence_at_589_nm": 0.049, "abbe_number": 43, "onset_of_direct_absorption_at_1_per_μm_eV": 5.66, "onset_above_band_gap_eV": 0.52, "onset_of_direct_absorption_at_10_per_μm_eV": 6.66, "direct_absorption_at_589_nm_per_μm": 0, "efficiency_of_an_ideal_solar_cell_0.5_μm_thick_by_direct_absorption_percent": 0.0}, "ground_state": {"method": "r²SCAN+U+rVV10", "program": "dft", "energy_above_hull_meV_per_atom": 33, "magnetic_order": "antiferromagnetic", "kind_of_order_is_decided_in_this_method": false}, "notes_on_the_results": {"notes": ["Every transition is moved up by 0.80 eV, which makes the least direct gap 5.15 eV, as in HSE06. That is also its band gap, to within 0.02 eV.", "The transition across r²SCAN+U+rVV10's least direct gap is forbidden or nearly so: its Kane energy 2|p|²/m is under 0.01 eV. The first transition at that point whose mean Kane energy is 1 eV or more lies 1.25 eV higher.", "Direct absorption that is under 1 per μm, but can still matter in a thick piece, begins at the least direct gap of 5.15 eV.", "Some polarisation reaches 1 per μm at 5.64 eV, and at 5.74 eV all of them do, a spread of 0.10 eV. The first polarisation lies at 38° from a and the last along b, 90° apart.", "Up to 12 eV, the mean ε₂, smoothed by 0.1 eV, has peaks of 3.2 at 7.6 eV and 4.7 at 9.8 eV.", "The remaining notes are on the crystal's structure and ground state.", "The magnetic order is undecided, since the lowest states are too close to rank with confidence.", "The gap depends on the order: in r²SCAN+U+rVV10 and on the same k-points, another state, with a net moment of 5.0 μB per formula unit, has a gap that is 0.11 eV narrower."]}, "run_times": {"this_property": ["HSE06 single point with band energies (12 atoms, 30 k-points, bands at 7 k-points, spin-polarised): 29 s on 16 vCPUs (Intel Xeon).", "r²SCAN+U+rVV10 single point with independent-particle optics (12 atoms, 150 k-points, 75-point k-mesh for the optics, 129 bands, k·p interpolation between the k-points, spin-polarised): 61 s on 16 vCPUs (Intel Xeon).", "r²SCAN+U+rVV10 single point with independent-particle optics (12 atoms, 150 k-points, 1 k-point for the optics, 48 empty bands, spin-polarised): 52 s on 16 vCPUs (Intel Xeon).", "Together these used 38 vCPU-minutes."]}}